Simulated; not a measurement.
{"formula": "Ca2MgPt4Zn3", "space_group": "P-4m2", "property": "orbital make-up of the electronic states", "method": {"name": "r²SCAN, with Löwdin's projections of the states", "program": "our DFT code", "known_error": "In our tests on 61 crystals, our DFT code and VASP agreed within 0.05 eV on a centre and 1 point on a share nine times in ten, but another choice of orbitals often changes a share by 10 to 60% of itself, and typically moves a centre by 0.1 eV, or by 0.3 for an early metal's d and 0.7 for a metal's p."}, "notes": ["Our DFT code projects the states on free atoms' orbitals, made orthogonal by Löwdin's method, and our own script averages over energy, so counts and shares are approximate.", "A shell's centre is the mean energy of the middle 80% of its filled states, over all its element's atoms, and its marks are the means around their 10% and 90% points. Its count includes its share of the bonds, so a formally empty shell has one too.", "In our tests against measurement (in arXiv:1505.05245 and arXiv:2007.11150), r²SCAN put the d states of Zn and Cd 1.6 to 3.2 eV too high.", "Energies are from the Fermi level, and states are counted down to −12 eV, or −17 for Zn 3d. A shell may have gaps between its marks, so its centre is a mean and needn't be a level. Weight in a distant band can pull a mark far out, and the centre too.", "Densities of states are of both spins, and are converged to about 5%, except beside narrow peaks and in dips. Those at the Fermi level are averaged over about 0.1 eV, so beside a steep edge they take in its tail.", "The empty d shell of Ca is projected on for the shares, and not for the counts.", "The d shell of Ca is wide enough to take in part of the neighbours' states, so its weight at the Fermi level can be too high.", "These states are calculated without spin–orbit coupling, which would split Pt 5d."], "caution": "Some of these results are doubtful; see the notes after them.", "structure": {"cell": {"a": 4.137, "c": 10.942}, "sites": [["Ca", "2g", 0, 0.5, 0.2636], ["Mg", "1a", 0, 0, 0], ["Pt", "1c", 0.5, 0.5, 0.5], ["Pt", "1d", 0, 0, 0.5], ["Pt", "2g", 0, 0.5, 0.8565], ["Zn", "1b", 0.5, 0.5, 0], ["Zn", "2g", 0, 0.5, 0.6313]], "relaxed_in": "r²SCAN", "starting_structure": "a calculated one from the Alexandria database"}, "values": {"filled_shells": {"Pt 5d": {"electrons_per_atom": 9.4, "centre_eV": -3.14, "lower_mark_eV": -5.0, "upper_mark_eV": -1.9}, "Zn 3d": {"electrons_per_atom": 10.0, "centre_eV": -7.25, "lower_mark_eV": -7.4, "upper_mark_eV": -6.6}}, "states_at_the_fermi_level_per_eV_per_atom": 0.33, "mean_states_per_eV_per_atom_in_ranges_from_the_fermi_level": {"−1.5 to 0 eV": 0.33, "−0.3 to 0 eV": 0.28, "0 to 0.3 eV": 0.32, "0 to 1.5 eV": 0.39}, "shares_at_the_fermi_level_percent": {"Pt 5d": 19, "Ca 3d": 16, "Zn 3d": 1, "the rest": 64}, "states_at_the_fermi_level_per_eV_per_atom_of_its_element": {"Ca 3d": 0.26, "Pt 5d": 0.16, "Zn 3d": 0.009}}, "ground_state": {"method": "r²SCAN", "program": "our DFT code", "energy_above_hull_meV_per_atom": 54, "magnetic_order": "none"}, "notes_on_the_results": {"notes": ["Within 1.5 eV of the Fermi level the density of states, per eV and atom and averaged over about 0.1 eV, is highest (0.58) at the lower end of that range. Within 1.5 eV of the Fermi level it is lowest (0.21) at −0.35 eV.", "The rest of the states lies in shells that aren't named, such as most elements' outer s, or in no orbital, as between the atoms. At the Fermi level it is so large that the named shells are a poor description. Most metals' empty p shells aren't projected on, so their neighbours' counts and shares take in part of that weight."]}, "run_times": {"this_property": ["Our DFT code, r²SCAN single point with density of states, 2 runs (10 atoms, 324 k-points, 1,536-point k-mesh for the density of states): 31 to 50 s each on 16 vCPUs (AMD EPYC).", "Of these, the runs added for the analysis of the shells (methods run: r²SCAN) used 13 vCPU-minutes.", "Of these, the runs added for the analysis of the Fermi level (methods run: r²SCAN) used 8.3 vCPU-minutes.", "A calculation may also rest on runs that weren't added for it."]}}